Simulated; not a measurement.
{"formula": "Fr2NaInCl6", "space_group": "Fm-3m", "property": "relaxed structure and formation energy", "method": {"name": "r²SCAN+rVV10", "program": "dft", "known_error": "On compounds with a large volume per atom in our tests, it missed measured formation enthalpies by 0.06 eV per atom and volumes by 1.7% on average."}, "notes": ["A learned potential took the relaxation's first steps, and DFT finished it. No distortion of lower symmetry was looked for, except any that an order of spins or orbitals brings, so the crystal may be unstable against one.", "The values with spin–orbit coupling rest on a further run, with no atom moved. All the others leave it out.", "The hull is built from a list of measured and predicted phases of these elements, in the same method. Most of those were relaxed by a learned potential and then loosely by DFT, which in a few left the potential's cell as it was.", "The formation energy is relative to bcc Fr (a calculated form, as the solid has never been made), bcc Na, fcc In and Cl₂ molecules.", "Our list of phases has no other structure of this formula, so none was compared.", "Nearly all the compounds of Fr from which the hull is built are copies of like elements' compounds, so a missing competing phase is likelier than usual.", "Francium has no stable isotope, so this crystal is radioactive.", "The gap of a halide in r²SCAN+rVV10 is typically 25 to 35% too narrow, by our tests."], "values": {"formation_energy_eV_per_atom": -2.025, "energy_above_hull_meV_per_atom": 0, "band_gap_eV": 3.72, "gap_is_direct": true, "least_direct_gap_eV": 3.72, "density_g_per_cm3": 4.52, "volume_Å3_per_atom": 29.26, "magnetic_order": "none", "formation_energy_with_spin_orbit_eV_per_atom": -2.023, "band_gap_with_spin_orbit_eV": 3.7, "least_direct_gap_with_spin_orbit_eV": 3.7, "dimensions_of_bonding": 3, "is_polar": false, "nearest_neighbours_Å": {"In–Cl": 2.52, "Na–Cl": 2.74, "Fr–Cl": 3.73}, "neighbours": {"Fr": "12 Cl at 3.73 Å [FrCl₁₂ cuboctahedron]", "Na": "6 Cl at 2.74 Å [NaCl₆ octahedron]", "In": "6 Cl at 2.52 Å [InCl₆ octahedron]", "Cl": "1 In at 2.52 Å, 1 Na at 2.74 Å and 4 Fr at 3.73 Å"}, "lowest_mixture_of_other_formulas": [{"formula": "Fr3In2Cl9", "space_group": "R-3c", "share_of_atoms": 0.7, "formation_energy_eV_per_atom": -1.916, "structure_is_by_analogy": true}, {"formula": "NaCl", "space_group": "Fm-3m", "share_of_atoms": 0.2, "formation_energy_eV_per_atom": -2.147, "structure_is_from": "the Materials Project"}, {"formula": "FrCl", "space_group": "Pm-3m", "share_of_atoms": 0.1, "formation_energy_eV_per_atom": -2.266, "structure_is_by_analogy": true}], "energy_above_that_mixture_meV_per_atom": -28}, "structure": {"cell": {"a": 10.538}, "sites": [["Fr", "8c", 0.25, 0.25, 0.25], ["Na", "4a", 0, 0, 0], ["In", "4b", 0.5, 0.5, 0.5], ["Cl", "24e", 0.2604, 0, 0]], "relaxed_in": "r²SCAN+rVV10", "before_relaxation": {"source": "a guess, made by putting other elements into another crystal's structure, with its cell estimated from like compounds, by learned potentials and a fit to DFT's volumes", "space_group": "Fm-3m", "cell": {"a": 10.679}, "sites": [["Fr", "8c", 0.25, 0.25, 0.25], ["Na", "4a", 0, 0, 0], ["In", "4b", 0.5, 0.5, 0.5], ["Cl", "24e", 0.2606, 0, 0]]}}, "notes_on_the_results": {"notes": ["Through its 6 Cl, Na shares corners with 6 In. Through its 6 Cl, In shares corners with 6 Na. That count leaves out Fr.", "The relaxed crystal is itself among the listed phases, one built by analogy with a form of Cs₂NaInCl₆.", "No moments survive from a start with parallel spins.", "The band gap is direct, at Γ."]}, "run_times": {"relaxation_and_ground_state": ["The learned potential PET-MAD, first guess at the structure, which DFT may not use (10 atoms): 16 s on 4 vCPUs (AMD EPYC).", "r²SCAN+rVV10 single point, 3 runs (10 atoms): from 25 s (3×3×3 k-mesh) to 40 s (3×3×3 k-mesh, spin-polarised) on 4 vCPUs (Intel Xeon), summing to 91 s.", "r²SCAN+rVV10 relaxation (10 atoms, 3×3×3 k-mesh, 6 steps): 98 s on 4 vCPUs (Intel Xeon).", "r²SCAN+rVV10 single point with band energies, 2 runs (10 atoms, 3×3×3 k-mesh): 21 s (bands at 20 k-points) and 24 s (bands at 2 k-points) on 4 vCPUs (Intel Xeon).", "r²SCAN+rVV10+SOC single point with band energies (10 atoms, 3×3×3 k-mesh, bands at 6 k-points): 31 s on 16 vCPUs (Intel Xeon).", "Together these used 25 vCPU-minutes."]}}